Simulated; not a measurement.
{"formula": "Mg(NH3)2Br2", "space_group": "Pnma", "property": "phonon spectrum", "method": {"name": "harmonic phonons by finite displacements in r²SCAN+rVV10", "program": "Our DFT code for the forces and phonopy 4.13 for the interpolation, with our own scripts for the force constants and sums", "known_error": "In our tests of r²SCAN, 11 of 136 crystals with a measured structure had an imaginary mode, and in 7 crystals whose lowest mode was at 20i to 73i cm⁻¹, VASP's lay within 9 cm⁻¹ of it."}, "notes": ["The LO–TO splitting is from Born charges and ε∞ found by perturbation theory in our DFT code with r²SCAN.", "The zone's boundary is listed only where a wave doubles the cell.", "A negative frequency is an imaginary one.", "Wavevectors q are in the reciprocal axes of the conventional cell.", "The remaining notes are on the crystal's structure and ground state.", "The gap in r²SCAN+rVV10 is typically 20 to 30% too narrow, by our tests."], "caution": "Some of these results are doubtful; see the notes after them.", "structure": {"cell": {"a": 5.897, "b": 7.892, "c": 11.794}, "sites": [["Mg", "4c", 0.0018, 0.25, 0.0002], ["N", "4c", 0.2383, 0.25, 0.6236], ["N", "4c", 0.255, 0.25, 0.1291], ["H", "4c", 0.295, 0.25, 0.7051], ["H", "4c", 0.4172, 0.25, 0.0994], ["H", "8d", 0.1333, 0.1477, 0.6168], ["H", "8d", 0.2438, 0.1479, 0.1818], ["Br", "8d", 0.2227, 0.0017, 0.8857]], "relaxed_in": "r²SCAN+rVV10", "starting_structure": "a calculated one from the Materials Project"}, "values": {"has_imaginary_modes": null, "highest_frequency_cm-1": 3521, "optical_frequencies_at_gamma_cm-1": [27, 29, 31, 44, 46, 50, 68, 70, 72, 72, 75, 80, 81, 83, 83, 87, 92, 93, 93, 100, 109, 118, 119, 120, 125, 126, 126, 129, 129, 134, 140, 140, 142, 144, 146, 148, 153, 154, 154, 159, 163, 163, 163, 164, 172, 172, 172, 174, 176, 197, 202, 203, 204, 204, 219, 225, 251, 334, 336, 341, 341, 476, 478, 485, 485, 511, 522, 523, 528, 553, 555, 557, 558, 559, 561, 566, 569, 581, 602, 608, 616, 1251, 1256, 1270, 1272, 1274, 1274, 1282, 1302, 1610, 1610, 1612, 1615, 1619, 1620, 1623, 1629, 1634, 1643, 1646, 1653, 1670, 1676, 1676, 1681, 3397, 3398, 3399, 3399, 3403, 3404, 3404, 3406, 3477, 3478, 3478, 3478, 3482, 3483, 3483, 3484, 3512, 3513, 3514, 3514, 3515, 3515, 3518, 3521], "frequencies_at_zone_boundary_cm-1": {"q = (1/2, 0, 0)": [-8, -8, 46, 46, 49, 49, 54, 54, 66, 66, 67, 67, 76, 76, 78, 78, 78, 78, 88, 88, 90, 90, 95, 95, 116, 116, 124, 124, 129, 129, 132, 132, 135, 135, 143, 143, 146, 146, 151, 151, 153, 153, 157, 157, 158, 158, 168, 168, 171, 171, 180, 180, 201, 201, 206, 206, 214, 214, 228, 228, 334, 334, 338, 338, 480, 480, 486, 486, 514, 514, 520, 520, 549, 549, 554, 554, 559, 559, 569, 569, 607, 607, 613, 613, 1263, 1263, 1266, 1266, 1281, 1281, 1295, 1295, 1613, 1613, 1616, 1616, 1620, 1620, 1635, 1635, 1637, 1637, 1649, 1649, 1673, 1673, 1679, 1679, 3399, 3399, 3401, 3401, 3403, 3403, 3406, 3406, 3478, 3478, 3478, 3478, 3483, 3483, 3484, 3484, 3513, 3513, 3514, 3514, 3516, 3516, 3517, 3517], "q = (1/2, 0, 1/2)": [14, 14, 48, 48, 51, 51, 59, 59, 60, 60, 64, 64, 76, 76, 78, 78, 78, 78, 86, 86, 89, 89, 94, 94, 117, 117, 122, 122, 129, 129, 136, 136, 136, 136, 142, 142, 145, 145, 152, 152, 153, 153, 156, 156, 160, 160, 164, 164, 171, 171, 181, 181, 202, 202, 206, 206, 213, 213, 228, 228, 334, 334, 338, 338, 480, 480, 486, 486, 515, 515, 520, 520, 550, 550, 555, 555, 559, 559, 569, 569, 607, 607, 610, 610, 1262, 1262, 1266, 1266, 1282, 1282, 1295, 1295, 1614, 1614, 1614, 1614, 1625, 1625, 1631, 1631, 1637, 1637, 1649, 1649, 1673, 1673, 1679, 1679, 3399, 3399, 3401, 3401, 3404, 3404, 3405, 3405, 3478, 3478, 3478, 3478, 3483, 3483, 3484, 3484, 3513, 3513, 3514, 3514, 3516, 3516, 3516, 3516], "q = (0, 0, 1/2)": [19, 19, 29, 29, 37, 37, 49, 49, 58, 58, 59, 59, 73, 73, 80, 80, 85, 85, 88, 88, 93, 93, 102, 102, 119, 119, 121, 121, 127, 127, 131, 131, 139, 139, 141, 141, 146, 146, 150, 150, 155, 155, 161, 161, 164, 164, 169, 169, 172, 172, 174, 174, 198, 198, 204, 204, 226, 226, 236, 236, 335, 335, 341, 341, 477, 477, 486, 486, 515, 515, 527, 527, 554, 554, 555, 555, 562, 562, 566, 566, 593, 593, 619, 619, 1254, 1254, 1272, 1272, 1273, 1273, 1302, 1302, 1609, 1609, 1617, 1617, 1619, 1619, 1625, 1625, 1637, 1637, 1653, 1653, 1672, 1672, 1680, 1680, 3398, 3398, 3400, 3400, 3404, 3404, 3406, 3406, 3478, 3478, 3478, 3478, 3483, 3483, 3484, 3484, 3513, 3513, 3514, 3514, 3515, 3515, 3521, 3521], "q = (0, 1/2, 0)": [39, 39, 45, 45, 53, 53, 53, 53, 62, 62, 70, 70, 77, 77, 81, 81, 94, 94, 96, 96, 104, 104, 105, 105, 118, 118, 119, 119, 128, 128, 133, 133, 136, 136, 138, 138, 155, 155, 156, 156, 160, 160, 161, 161, 175, 175, 178, 178, 180, 180, 182, 182, 183, 183, 192, 192, 200, 200, 238, 238, 337, 337, 338, 338, 480, 480, 480, 480, 534, 534, 541, 541, 559, 559, 565, 565, 571, 571, 571, 571, 576, 576, 588, 588, 1256, 1256, 1268, 1268, 1277, 1277, 1286, 1286, 1612, 1612, 1612, 1612, 1621, 1621, 1625, 1625, 1652, 1652, 1659, 1659, 1660, 1660, 1666, 1666, 3398, 3398, 3400, 3400, 3404, 3404, 3404, 3404, 3479, 3479, 3480, 3480, 3483, 3483, 3484, 3484, 3512, 3512, 3514, 3514, 3515, 3515, 3517, 3517], "q = (0, 1/2, 1/2)": [39, 39, 47, 47, 50, 50, 50, 50, 62, 62, 68, 68, 81, 81, 81, 81, 96, 96, 96, 96, 105, 105, 105, 105, 118, 118, 120, 120, 127, 127, 129, 129, 138, 138, 138, 138, 152, 152, 158, 158, 161, 161, 161, 161, 174, 174, 178, 178, 178, 178, 180, 180, 186, 186, 188, 188, 219, 219, 220, 220, 337, 337, 338, 338, 480, 480, 480, 480, 535, 535, 537, 537, 558, 558, 563, 563, 566, 566, 576, 576, 582, 582, 587, 587, 1256, 1256, 1268, 1268, 1282, 1282, 1283, 1283, 1608, 1608, 1618, 1618, 1620, 1620, 1625, 1625, 1654, 1654, 1655, 1655, 1663, 1663, 1666, 1666, 3398, 3398, 3400, 3400, 3404, 3404, 3404, 3404, 3479, 3479, 3479, 3479, 3483, 3483, 3484, 3484, 3513, 3513, 3514, 3514, 3515, 3515, 3518, 3518], "q = (1/2, 1/2, 1/2)": [54, 54, 54, 54, 61, 61, 61, 61, 65, 65, 65, 65, 78, 78, 78, 78, 94, 94, 94, 94, 102, 102, 102, 102, 119, 119, 119, 119, 127, 127, 127, 127, 138, 138, 138, 138, 154, 154, 154, 154, 164, 164, 164, 164, 176, 176, 176, 176, 184, 184, 184, 184, 193, 193, 193, 193, 197, 197, 197, 197, 336, 336, 336, 336, 482, 482, 482, 482, 534, 534, 534, 534, 552, 552, 552, 552, 572, 572, 572, 572, 586, 586, 586, 586, 1272, 1272, 1272, 1272, 1278, 1278, 1278, 1278, 1616, 1616, 1616, 1616, 1626, 1626, 1626, 1626, 1655, 1655, 1655, 1655, 1663, 1663, 1663, 1663, 3400, 3400, 3400, 3400, 3404, 3404, 3404, 3404, 3479, 3479, 3479, 3479, 3483, 3483, 3483, 3483, 3513, 3513, 3513, 3513, 3516, 3516, 3516, 3516], "q = (1/2, 1/2, 0)": [54, 54, 54, 54, 61, 61, 61, 61, 68, 68, 68, 68, 74, 74, 74, 74, 94, 94, 94, 94, 101, 101, 101, 101, 118, 118, 118, 118, 126, 126, 126, 126, 138, 138, 138, 138, 155, 155, 155, 155, 164, 164, 164, 164, 176, 176, 176, 176, 183, 183, 183, 183, 192, 192, 192, 192, 197, 197, 197, 197, 336, 336, 336, 336, 482, 482, 482, 482, 535, 535, 535, 535, 552, 552, 552, 552, 571, 571, 571, 571, 586, 586, 586, 586, 1272, 1272, 1272, 1272, 1278, 1278, 1278, 1278, 1616, 1616, 1616, 1616, 1627, 1627, 1627, 1627, 1655, 1655, 1655, 1655, 1663, 1663, 1663, 1663, 3400, 3400, 3400, 3400, 3404, 3404, 3404, 3404, 3479, 3479, 3479, 3479, 3483, 3483, 3483, 3483, 3514, 3514, 3514, 3514, 3516, 3516, 3516, 3516]}, "dispersion_cm-1": {"(ζ, 0, 0)": {"ζ = 0": [0, 0, 0, 27, 29, 31, 44, 46, 50, 68, 70, 72, 72, 75, 80, 81, 83, "…", 3514, 3515, 3517, 3518, 3520], "ζ = 1/4*": [-22, -22, 21, 36, 42, 48, 49, 52, 54, 59, 67, 70, 72, 74, 77, "…", 3514, 3515, 3516, 3517, 3518], "ζ = 1/3": [16, 20, 33, 38, 50, 50, 56, 59, 61, 61, 66, 67, 69, 74, 77, "…", 3514, 3515, 3517, 3517, 3517], "ζ = 1/2": [-8, -8, 46, 46, 49, 49, 54, 54, 66, 66, 67, 67, 76, 76, 78, 78, 78, 78, 88, 88, 90, 90, 95, 95, 116, 116, 124, 124, 129, 129, "…", 3484, 3484, 3513, 3513, 3514, 3514, 3516, 3516, 3517, 3517]}, "(0, ζ, 0)": {"ζ = 0": [0, 0, 0, 27, 29, 31, 44, 46, 50, 68, 70, 72, 72, 75, 80, 83, 83, "…", 3514, 3515, 3515, 3518, 3520], "ζ = 1/4*": [21, 23, 35, 43, 44, 49, 51, 56, 62, 63, 68, 68, 69, 72, 73, "…", 3514, 3514, 3515, 3515, 3517, 3519], "ζ = 1/2": [39, 39, 45, 45, 53, 53, 53, 53, 62, 62, 70, 70, 77, 77, 81, 81, 94, 94, 96, 96, 104, 104, 105, 105, 118, 118, 119, 119, 128, 128, "…", 3484, 3484, 3512, 3512, 3514, 3514, 3515, 3515, 3517, 3517]}, "(0, 0, ζ)": {"ζ = 0": [0, 0, 0, 28, 29, 31, 44, 46, 50, 68, 70, 72, 72, 75, 80, 81, 83, "…", 3514, 3515, 3515, 3520, 3521], "ζ = 1/4*": [10, 15, 25, 26, 33, 34, 40, 49, 52, 65, 66, 67, 72, 73, 80, "…", 3514, 3515, 3515, 3521, 3521], "ζ = 1/2": [19, 19, 29, 29, 37, 37, 49, 49, 58, 58, 59, 59, 73, 73, 81, 81, 85, 85, 88, 88, 93, 93, 102, 102, 119, 119, 121, 121, 127, 127, "…", 3484, 3484, 3513, 3513, 3514, 3514, 3515, 3515, 3521, 3521]}}, "density_of_states": {"bin_width_cm-1": 200, "percent_of_modes": [42, 7, 14, 1, 0, 0, 6, 0, 12, 0, 0, 0, 0, 0, 0, 0, 2, 16], "percent_imaginary": 0.1}, "mean_frequency_cm-1": null, "zero_point_energy_meV_per_atom": null, "vibrational_entropy_J_per_K_mol_atoms": null, "isochoric_heat_capacity_J_per_K_mol_atoms": null}, "ground_state": {"method": "r²SCAN+rVV10", "program": "our DFT code", "energy_above_hull_meV_per_atom": 0, "magnetic_order": "none"}, "notes_on_the_results": {"notes": ["The force constants are from frozen waves at 8 distinct wavevectors, on a superlattice that is at least 11 Å across. One more wave was calculated, where the interpolation was imaginary. One further wave was calculated apart, and the interpolation doesn't use it.", "It isn't settled whether any mode is imaginary. The lowest calculated mode is 8i cm⁻¹ at q = (1/2, 0, 0). That mode's stiffness is within the calculation's noise of zero. It has 83% of its kinetic energy on H and 13% on Br. H moves furthest.", "The optical frequencies at Γ are without the shift of the longitudinal modes, which takes none above the highest.", "The sums over the modes don't count as values, since they need every mode to be real, which is in doubt. With every imaginary mode, which is 0.1% of all, taken as a real one of the same size, the sums over the zone give a mean frequency of 1056 cm⁻¹, a zero-point energy of 196.4 meV per atom, and at 298 K an entropy of 20.1 and a heat capacity of 13.9 J/(K·mol of atoms). The lowest gap in the spectrum runs from 251 to 334 cm⁻¹.", "The dispersion's lines are in the reciprocal axes of the conventional cell, and run from Γ up to the wave that doubles the primitive cell. A point with * is interpolated, which is least sure for the lowest branches, and can make a real mode imaginary. At ζ = 0 the longitudinal modes have their shift for that direction. A mode with * that lies below the lowest calculated one may be the interpolation's own error. Here the interpolation may well make the lowest modes too soft. Only the lowest and the highest modes are listed, and … stands for the rest."]}, "run_times": {"this_property": ["Our DFT code, r²SCAN+rVV10 single point, 224 runs: from 8 s (44 atoms, 24 k-points) to 39 s (176 atoms, 4 k-points) on 16 vCPUs (AMD EPYC), summing to 84 min.", "Our DFT code, r²SCAN+rVV10 single point (44 atoms, 16 k-points): 23 s on 4 vCPUs (AMD EPYC).", "Our DFT code, r²SCAN DFPT permittivity and Born charges with their ground state (44 atoms, 16 k-points, further k-points of its own for the field's response): 27 s on 16 vCPUs (AMD EPYC).", "phonopy, phonon spectrum and thermal properties from given force constants (44 atoms): 11 s on 4 vCPUs (AMD EPYC).", "phonopy, phonon density of states from given force constants (44 atoms): 4 s on 4 vCPUs (AMD EPYC).", "phonopy, phonon dispersion from given force constants (44 atoms): 2 s on 4 vCPUs (AMD EPYC).", "Together these used 23 vCPU-hours."]}}